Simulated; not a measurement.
{"fragment": "NH2", "formula": "H2N", "covered_by": "N*, 12 in the cell, or 9.7 a nm²", "face": "tetragonal MoSi₂(112)", "about": "Part of a network of reactions for the thermal atomic layer deposition of MoSi2 on itself. The slab was cut from the crystal at rev-vdW-DF2's lattice (a = 3.215, c = 7.867 Å), and is 8.3 Å thick, with its lowest 57% of atoms held and Si outermost. In rev-vdW-DF2 it had the lowest surface energy of 19 endings of 9 low-index faces that aren't polar, each in its smallest cell, at chemical potentials midway between those of the film's equilibria with its two neighbouring solids. In rev-vdW-DF2's tests of this slab with Cl, CO and an adatom, a finer k-mesh than the energies' moved an energy of adsorption by up to 0.02 eV (1.8%), a wider cell (where the site was the same) by 0.03 eV (2.3%), and more held layers by 0.09 eV (7.4%), where the percentages are of those energies' mean size. Its outer atoms shift off their symmetric places, in patterns that lie within 0.02 eV a cell of one another. The film is taken to be this form of the crystal, though it may grow in another, or be amorphous.", "method": "Plane-wave PAW DFT in our DFT code. rev-vdW-DF2 made the structures and vibrations, from starts that learned potentials proposed, and r²SCAN+rVV10, optB88-vdW and RPBE are single points on those structures. optB88-vdW is close kin to rev-vdW-DF2, so their agreement shows little. RPBE has no dispersion, so it binds large fragments too weakly, to the slab and to each other. A star marks what is adsorbed. Energies are electronic, with no zero-point energy unless they say so. PET-MAD ran with D3 dispersion. The slab is Mo24Si60, with its lowest 48 atoms held, in a cell of 1.24 nm² by 25 Å, with a dipole correction. Its k-mesh is 2×2 shifted for structures and 3×3 for energies, which are extrapolated from a Gaussian smearing of 0.2 eV. Each energy had a search for lower electronic states. rev-vdW-DF2's also tested for a magnet, and the other methods have spin only where it found one. In a bond or a structure the slab's atoms are marked (s) and the layer's (l), and z is from the slab's highest atom under the layer alone. Atoms count as bonded within 1.22 times the sum of their covalent radii plus 0.1 Å, and hollows of different stacking aren't told apart. Wavenumbers are with the slab held still, so by the reduced mass the stretch of a bond to one of its atoms is too low, by up to about half where that atom is much the lighter. The layer is held still too, so the stretch of a heavy atom's bond to one of its light atoms can be several times too low. The layer's copies are spectators, and whatever the equation names is added to them. Every structure has that same count, which stay whole on the slab but are arranged anew, and its energy is taken against the layer alone, as its own search arranged it, which needn't be the lowest way. What is added can squeeze the spectators into the rest of a small cell, which can cost more than on a wide face at this coverage. Only a metal atom that is added, bare or in a complex, may bond to spectators, and not if one of its ligands is their like. Any other bond to one counts as another species, and so as another step. Whether such a layer would form, or last at a process's temperature, isn't tested here.", "the_layer_alone_in_rev-vdW-DF2": {"copies_by_their_bonds": {"N to 1 Mo and 2 Si": 8, "N to 3 Si": 2, "N to 1 Mo and 3 Si": 1, "N to 2 Mo and 2 Si": 1}, "it_rebuilds_the_face": "It moves atoms of the slab by up to about 1.6 Å."}, "known_errors": ["Against 9 binding energies of H, O and small molecules on Ru, Rh and Ir, derived from measurements, the mean absolute error was 0.33 eV (29% of the mean size) in rev-vdW-DF2, 0.49 (43%) in r²SCAN+rVV10, 0.33 (29%) in optB88-vdW and 0.29 (25%) in RPBE. In rev-vdW-DF2, all of them were too strong. RPBE's error is mostly that of NH₃ and two alkanes, which it binds too weakly or not at all. In rev-vdW-DF2, 7 differences between them of over 0.2 eV (0.61 on average) were 25% off, and 100% had the right sign. So rev-vdW-DF2 missed our pass mark (0.2 eV and 25%, with differences under 50% off and 85% right in sign). Trends between faces are barely tested. No measured case had a halogen, a precursor or a large ligand, or was on Mo or a compound.", "That check is of clean faces. Among spectators only two values were checked, water's binding among O on Ru and CO's barrier to burning among O on Rh (with 0.44 of a layer, against the measured 0.5), and the mean absolute error was 0.18 eV (20% of the mean size) in rev-vdW-DF2, 0.33 (37%) in r²SCAN+rVV10, 0.18 (21%) in optB88-vdW and 0.27 (30%) in RPBE. These are too few for a pass.", "A lower arrangement may exist. A fragment that is no step's reactant has seldom had such a start.", "Of 161 random states and tops on covered faces, a search twice as long from another seed found one lower by over 0.1 eV for 29 (18%), by 1.12 eV at most, and only a higher one for 25. It found one for 1 of the 2 that had none.", "In 14 random cases with no spin in the narrower cells, VASP's r²SCAN+rVV10 gave the saddles' heights over their two ends within 0.008 eV of this program's on average (1.0% of their mean size), and 0.04 eV at worst."], "search": "The learned potential PET-MAD relaxed 68 starts, and then 48 changes to the lowest. Some were set aside, as it bonded to a spectator (3 starts); one of the slab's atoms left its site (2 starts); two spectators came within bonding distance (1 start). Another learned potential relaxed the lowest again. DFT relaxed 3 of the proposed structures.", "reaction": "NH3(g) → NH2* + 0.5 H2(g)", "its_energy_eV": {"covered": {"rev-vdW-DF2": -1.49, "r²SCAN+rVV10": -1.59, "optB88-vdW": -1.62, "RPBE": -0.95, "range": "0.67 eV, 47% of their mean size (0.13 eV without RPBE)", "signs": "agree"}, "clean": {"rev-vdW-DF2": -1.0, "r²SCAN+rVV10": -1.1, "optB88-vdW": -1.05, "RPBE": -0.7}}, "rise_from_the_clean_face_eV": {"rev-vdW-DF2": -0.49, "r²SCAN+rVV10": -0.48, "optB88-vdW": -0.57, "RPBE": -0.25, "range": "0.32 eV, 72% of their mean size (0.09 eV without RPBE)", "signs": "agree"}, "in_rev-vdW-DF2": {"bonded": "N to 1 Si", "bonded_on_the_clean_face": "N to 1 Si", "bonds_to_the_slab_Å": {"N1–Si(s)": [1.7]}, "own_bonds_Å": {"N1–H2": 1.02, "N1–H3": 1.01}, "bader_charge_e": -0.75, "bader_charges_e": {"N1": -1.52, "H2": 0.39, "H3": 0.39}, "work_function_eV": {"the_layer_alone": 5.07, "with_it": 4.8}, "to_the_nearest_spectators_Å": ["N1–N(l) 2.80", "N1–N(l) 2.85", "N1–N(l) 2.95"], "structure_Å": "N1 0.00 0.00 2.12; H2 -0.07 0.90 2.58; H3 -0.39 -0.76 2.67; Si(s) 0.25 -0.15 0.44; N(l) 0.59 -1.82 0.07; N(l) 1.53 0.80 -0.15; N(l) -1.07 0.47 -0.59"}, "notes_on_the_results": {"doubts": ["NH2*, with the layer, moves an atom of the slab by about 1.61 Å, so it doesn't simply lie on the face as that was cut."]}, "run_times": ["a search for a fragment's layers with the learned potential PET-MAD (102 atoms): 1,936 s on 16 vCPUs (AMD EPYC).", "anneals by molecular dynamics, and relaxations with a learned potential, and not DFT (96 atoms): 38 s on one shared H100.", "relaxations with a learned potential, and not DFT, 2 runs (96 to 99 atoms): 1 to 2 s each on one shared H100.", "rev-vdW-DF2 relaxation of a slab in our DFT code, 8 runs (96 to 99 atoms): 71 to 197 s each on 16 vCPUs (AMD EPYC).", "rev-vdW-DF2 single point on a slab in our DFT code, with a search for lower electronic states, 5 runs (96 to 99 atoms): 29 to 261 s each on 16 vCPUs (AMD EPYC).", "a search for a fragment's poses with the learned potential PET-MAD (87 atoms): 140 s on 16 vCPUs (AMD EPYC).", "a search for a fragment's poses among spectators with the learned potential PET-MAD (99 atoms): 737 s on 16 vCPUs (Intel Xeon).", "r²SCAN+rVV10 single point on a slab in our DFT code, with a search for lower electronic states, 2 runs (96 to 99 atoms): 255 to 292 s each on 16 vCPUs (Intel Xeon).", "optB88-vdW single point on a slab in our DFT code, with a search for lower electronic states, 2 runs (96 to 99 atoms): 97 to 136 s each on 16 vCPUs (Intel Xeon).", "RPBE single point on a slab in our DFT code, with a search for lower electronic states, 2 runs (96 to 99 atoms): 24 to 49 s each on 16 vCPUs (AMD EPYC).", "rev-vdW-DF2 force constants of an adsorbate by finite differences in our DFT code (99 atoms): 600 s on 16 vCPUs (Intel Xeon)."]}